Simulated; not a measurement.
{"formula": "GaSn", "space_group": "Pmmn", "property": "Bader charges", "method": {"name": "r²SCAN, with Bader's analysis of the density", "program": "our DFT code", "known_error": "In our tests on over 100 crystals, our DFT code's and VASP's mean charges of an element differed by 0.01 e in the median, and by about 0.3 e at most, in perchlorates, where our DFT code's match a calculation with all the electrons."}, "notes": ["A Bader charge is not an oxidation state: in a salt it's usually smaller, and in an alloy it also counts how the atoms share the space.", "Our own script averages the atoms' charges, and gives any maximum of the density on a bond between two like atoms of a non-metal or metalloid to those atoms.", "Electrons between the atoms, as in an electride, count as an atom's unless the density has a maximum there.", "The values leave out spin–orbit coupling.", "The remaining notes are on the crystal's structure and ground state.", "r²SCAN puts grey tin, the reference for Sn, about 0.1 eV per atom too far below white tin, the metal (against the real difference in Mehl et al., arXiv:2010.07168). So a metal's formation energy can be about 0.1 eV too high for each Sn atom, as our fit to measured intermetallics also finds, with a wide scatter. That changes its energy above the hull only where elemental Sn is a competing phase."], "values": {"mean_charges_e": {"Ga": -0.09, "Sn": 0.09}, "mean_basin_volumes_Å3": {"Ga": 19.4, "Sn": 27.4}}, "structure": {"origin_choice": 2, "cell": {"a": 3.421, "b": 3.893, "c": 7.023}, "sites": [["Ga", "2a", 0.25, 0.25, 0.103], ["Sn", "2a", 0.25, 0.25, 0.6861]], "relaxed_in": "r²SCAN", "starting_structure": "a calculated one from the Alexandria database"}, "ground_state": {"method": "r²SCAN", "program": "our DFT code", "energy_above_hull_meV_per_atom": 197, "magnetic_order": "none"}, "run_times": {"this_property": ["Our DFT code, r²SCAN single point with Bader charges (4 atoms, 2,310 k-points): 44 s on 4 vCPUs (Intel Xeon)."]}}